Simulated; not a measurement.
{"formula": "CaNiSi", "space_group": "P2_1/c", "property": "Bader charges", "method": {"name": "r²SCAN, with Bader's analysis of the density", "program": "our DFT code", "known_error": "In our tests on over 100 crystals, our DFT code's and VASP's mean charges of an element differed by 0.01 e in the median, and by about 0.3 e at most, in perchlorates, where our DFT code's match a calculation with all the electrons."}, "notes": ["A Bader charge is not an oxidation state: in a salt it's usually smaller, and in an alloy it also counts how the atoms share the space.", "Our own script averages the atoms' charges, and gives any maximum of the density on a bond between two like atoms of a non-metal or metalloid to those atoms.", "Electrons between the atoms, as in an electride, count as an atom's unless the density has a maximum there."], "structure": {"cell": {"a": 5.905, "b": 5.929, "c": 7.291, "beta": 119.36}, "sites": [["Ca", "4e", 0.1978, 0.1392, 0.3903], ["Ni", "4e", 0.3862, 0.599, 0.3209], ["Si", "4e", 0.2762, 0.6421, 0.5723]], "relaxed_in": "r²SCAN", "starting_structure": "a calculated one, made by putting other elements into a structure from the Materials Project or the Crystallography Open Database and relaxing it with the learned potential PET-OMat"}, "values": {"mean_charges_e": {"Ca": 1.38, "Ni": -0.93, "Si": -0.45}, "mean_basin_volumes_Å3": {"Ca": 13.9, "Ni": 19.1, "Si": 22.6}}, "ground_state": {"method": "r²SCAN", "program": "our DFT code", "energy_above_hull_meV_per_atom": 0, "magnetic_order": "none"}, "run_times": {"this_property": ["Our DFT code, r²SCAN single point with Bader charges (12 atoms, 420 k-points): 17 s on 16 vCPUs (AMD EPYC)."]}}